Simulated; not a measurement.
{"material": "amorphous Si₅₃La₃₀Hf₁₇ oxide", "nominal_atomic_percent": {"Hf": 5.96, "La": 10.53, "O": 64.91, "Si": 18.6}, "how_its_cells_were_made": "The learned potential PET-MAD-S 1.6 cooled 6 melts of about 98 atoms (starting temperature 3600 to 4200 K) at 78 to 93 K/ps, with its pressure corrected to DFT's, to 45% of their starting temperature, and then to 300 K in a few ps. VASP, in r²SCAN+rVV10 without spin, then relaxed each glass's atoms and volume at 0 K. Springs kept the hot anions from pairing. So fast a quench leaves more disorder than a real glass has, and the composition may really crystallise or unmix.", "cell": "Number 6 of 6. One cell's values scatter about the glass's.", "atoms_in_the_cell": {"Hf": 6, "La": 10, "O": 65, "Si": 19}, "structure": {"method": "A learned potential's quench, last relaxed in r²SCAN+rVV10 by our DFT code.", "cubic_cell_side_angstrom": 11.213, "positions_angstrom": {"Hf": [[7.16, 10.14, 3.47], [1.96, 9.92, 9.85], [6.09, 7.2, 10.74], [4.86, 9.59, 8.68], [10.6, 0.52, 7.65], [9.14, 1.13, 1.04]], "La": [[10.55, 8.24, 2.82], [0.82, 3.8, 0.93], [1.84, 5.99, 4.61], [1.23, 9.25, 6.29], [3.75, 6.43, 7.84], [4.32, 2.03, 9.59], [6.66, 0.93, 6.66], [6.45, 6.77, 3.8], [10.86, 0.95, 4.07], [3.24, 10.37, 2.65]], "O": [[3.64, 11.0, 9.37], [3.44, 7.78, 5.94], [10.57, 6.04, 3.99], [11.0, 2.49, 7.55], [1.97, 1.14, 3.55], [6.32, 2.66, 8.55], [5.46, 3.06, 5.34], [0.62, 10.25, 2.43], [2.83, 3.07, 5.3], [4.31, 1.57, 7.11], [9.16, 0.68, 5.99], [5.98, 6.84, 6.04], [6.2, 0.86, 4.21], [8.0, 7.12, 10.32], [6.85, 5.21, 7.76], [3.12, 10.08, 4.91], [10.03, 3.16, 11.2], [1.02, 8.34, 10.7], [6.54, 3.21, 2.88], [2.95, 8.72, 8.53], [7.85, 7.69, 7.75], [0.74, 6.19, 1.09], [10.23, 5.01, 7.82], [7.58, 9.99, 5.51], [5.05, 9.82, 6.71], [7.99, 8.36, 3.08], [5.09, 0.78, 0.11], [0.56, 5.75, 9.77], [10.36, 10.86, 0.23], [5.36, 8.98, 4.18], [1.73, 3.76, 3.12], [1.13, 6.55, 7.21], [9.2, 2.62, 2.66], [5.49, 7.07, 1.49], [5.38, 7.63, 8.95], [7.68, 2.3, 0.29], [6.6, 10.83, 8.71], [1.92, 11.09, 0.36], [3.09, 8.18, 1.8], [8.96, 0.74, 8.96], [4.04, 6.4, 3.62], [2.93, 3.73, 10.73], [3.48, 5.42, 1.4], [0.59, 0.24, 6.04], [8.1, 4.31, 9.75], [8.61, 0.03, 2.61], [7.58, 10.99, 11.16], [8.53, 6.15, 5.81], [8.44, 3.2, 7.29], [8.13, 4.64, 1.21], [0.74, 10.71, 8.65], [1.07, 7.99, 4.3], [5.61, 9.32, 10.78], [3.9, 4.18, 7.38], [0.05, 1.46, 1.61], [9.93, 9.75, 7.11], [2.83, 6.44, 10.4], [10.08, 9.82, 4.52], [8.74, 9.41, 9.53], [4.15, 2.35, 3.14], [5.82, 10.34, 1.95], [10.12, 3.93, 5.46], [10.25, 7.45, 8.7], [5.15, 5.36, 10.45], [8.22, 4.84, 3.76]], "Si": [[0.47, 11.17, 1.1], [11.21, 6.2, 8.31], [8.49, 3.65, 11.14], [7.38, 3.82, 8.39], [8.05, 3.72, 2.58], [10.0, 3.62, 7.07], [8.75, 7.88, 9.08], [7.3, 6.48, 6.86], [9.44, 5.26, 4.77], [4.31, 9.09, 5.44], [3.66, 5.14, 11.03], [5.61, 2.33, 3.85], [4.09, 2.97, 6.35], [9.16, 10.21, 5.79], [3.94, 6.86, 2.07], [5.98, 10.72, 0.39], [2.64, 2.57, 3.75], [8.01, 10.82, 9.55], [1.25, 6.78, 10.89]]}}, "density": {"method": "The volume that VASP's r²SCAN+rVV10 gave after the learned potential's quench.", "known_error": "It was 4% from the measured density (root mean square) in 45 oxide glasses and dense films.", "g_per_cm3": 4.75}, "thermal_conductivity": {"method": "Calculated by the harmonic theory of Allen and Feldman, in r²SCAN+rVV10 without spin, by our plane-wave PAW DFT code. That relaxed the cell's atoms again at its volume, to 0.003 eV/Å, and found its force constants by perturbation theory, at 500 eV and Γ. They were interpolated to 4×4×4 wavevectors, with the long-ranged forces of the Born charges. A mode's diffusivity sums its couplings to the others by the heat flux, and we gave that sum's delta function a Gaussian's standard deviation of 1.2 meV, which is four spacings of the lower half of the modes. The modes have Bose–Einstein statistics, and the structure is frozen at every temperature. Anharmonicity, the long free paths of sound waves, any electrons' heat and a film's interfaces are left out.", "known_error": "It usually reads low, and it failed its check on films. For about 55 bulk oxide glasses at room temperature, it gave a median 0.8 of the measured value, and 0.65 to 1.1 for eight in ten. About a quarter of those were measured as diffusivities, which we multiplied by our own heat capacities. For 19 oxide and nitride films the median was 0.8 too, but that range was 0.5 to 1.6, and it predicted the changes between one laboratory's films no better than assuming none. In–Zn and In–Ga–Zn oxides read 0.45 to 0.75, and no oxide of Hf or Zr could be checked. Other temperatures are nearly unchecked, and the cold values can be much lower still, as Si₃N₄'s was at 100 K.", "at_300_k_w_per_m_k": 0.585, "along_x_y_and_z_at_300_k_w_per_m_k": [0.562, 0.537, 0.657], "by_temperature_w_per_m_k": {"100 K": 0.323, "150 K": 0.424, "200 K": 0.495, "250 K": 0.547, "300 K": 0.585, "400 K": 0.638, "500 K": 0.67, "600 K": 0.69}}, "dielectric_response": {"method": "Perturbation theory in r²SCAN+rVV10 by our DFT code, on a shifted 2×2×2 mesh, with the ions' part from the harmonic modes at Γ. One soft mode can dominate that part in a cell.", "known_error": "These weren't themselves checked against measurements. In 356 oxide cells both constants were a median 2% above those of a method in VASP, whose static constant erred by about 25% against measured oxides. That one was 1.6 to 1.8 times too high for five of nine films with much La or Zr, and only 0.4 to 0.6 of the four highest measured constants, those of Nb₂O₅, SrTa₂O₆, LaLuO₃ and a bismuth borate.", "electronic_dielectric_constant": 3.09, "static_dielectric_constant": 11.5, "mean_born_charges_e": {"Hf": 4.5, "La": 3.99, "O": -1.98, "Si": 3.24}}, "run_times": ["r²SCAN+rVV10 relaxation, perturbation theory with a field and Allen–Feldman sums in our DFT code (100 atoms): 600 s on 16 vCPUs (AMD EPYC)."]}